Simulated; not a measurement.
{"formula": "La2ZnCoO6", "space_group": "R-3", "property": "lattice thermal conductivity", "of": {"temperature_K": 600}, "method": {"name": "the phonons' Boltzmann equation with three-phonon, four-phonon and isotope scattering but none by spins, and wave-like tunnelling between branches, on forces from r²SCAN+U", "program": "The DFT code, phono3py 4.13 and FourPhonon 1.3, with our own scripts for the force constants", "known_error": "Our test against measurement left out runs that failed such a check."}, "notes": ["The crystal is taken as perfectly ordered, and any mixing of its elements on one kind of site, as in a solid solution, would usually lower the conductivity, and greatly if their masses differ widely.", "The forces are those of the antiferromagnetic state that was calculated, at 0 K. Heat that the spins carry is left out, and so is their scattering of phonons. That scattering would lower the lattice's part, above all where the spins are disordered. In our test at 300 K, MnF₂, MnO and MnTe, and NiO and Fe₂O₃ with a U, came out at 0.7 to 1.4 times their measured conductivities, but Cr₂O₃ at 3.4 times.", "Wavevectors q are in the reciprocal axes of the conventional cell.", "The remaining notes are on the crystal's structure and ground state.", "In our tests on oxides, the gap in r²SCAN with a U missed measured ones by 0.5 eV on average, and was about as often too wide as too narrow.", "r²SCAN+U can choose the wrong magnetic order, or give one to a crystal that really has none."], "caution": "Some of these results are doubtful; see the notes after them.", "structure": {"cell": {"a": 5.52, "c": 13.186}, "sites": [["La", "6c", 0, 0, 0.2506], ["Zn", "3a", 0, 0, 0], ["Co", "3b", 0, 0, 0.5], ["O", "18f", 0.0161, 0.449, 0.2478]], "relaxed_in": "r²SCAN+U (U = 2.3 eV on Co)", "starting_structure": "a calculated one from the Materials Project"}, "values": {"conductivity_W_per_m_K": null}, "ground_state": {"method": "r²SCAN+U", "program": "dft", "energy_above_hull_meV_per_atom": 0, "magnetic_order": "antiferromagnetic"}, "notes_on_the_results": {"notes": ["Those differ slightly, which adds to the error of any difference between the runs, and can by itself fail a check.", "The conductivity isn't settled, since the fitted force constants miss the cubic forces by 33.6%, where the limit is 25%. That is a failure of the fit, which in a magnet or a metal can come of the electrons changing their state as the atoms move.", "Its phonons' widths are on average 8.5% of their frequencies, where we trust this perturbation theory only up to 8%. The solution itself came to 1.80 W/(m K), as a mean over directions. That and the figures below may be far off, and count as no values. In our tests, crystals that were too anharmonic mostly came out at 0.4 to 0.9 times their measured conductivities, but CuI at 4 times. The force constants were fitted to the forces in 70 randomly displaced supercells, with Born charges found by perturbation theory with PBEsol+U, on the crystal as relaxed in that, with a U of 3.32 eV on Co.", "By direction, the solution came to 1.68 W/(m K) in the plane of a and b, and 2.04 along c.", "The heat capacity is 3.38 MJ/(m³ K). In displacements as large as classical thermal motion's, the cubic forces are 22% of the harmonic ones. The strongest bonds set that figure, which says little of a loosely held atom. Over all the modes, most of which carry little heat, the phonons' widths are on average 8.5% of their frequencies. Four-phonon collisions make 16% of the scattering of those that carry the heat.", "Half of the heat is carried by phonons below 95 cm⁻¹, and nine tenths below 507, in a spectrum that reaches 668. Half is carried by free paths of over 1.0 nm, in modes that hold 4.7% of the heat capacity. Half is carried by phonons that are faster than 2.6 km/s, and half by those that live longer than 0.68 ps. These medians follow whichever modes still carry the heat, so more scattering can raise them.", "By frequency, in steps of 100 cm⁻¹ from zero, the shares of the heat are 51, 15, 8, 5, 10 and 9%, with 2% above 600. By branch, counted from the lowest at each wavevector, the first 6 carry 17, 21, 12, 3, 2 and 2%, and the other 24 together 43%.", "These are the 8 modes with the largest shares of the heat on this mesh of 1,215 wavevectors, each with its number of equivalent wavevectors, its frequency, speed and lifetime, and their joint share: branch 1 at q = (1/9, 0, 0), ×6, 22 cm⁻¹, 2.9 km/s, 9.3 ps, 2.7%; branch 3 at q = (0, 0, 1/5), ×2, 33 cm⁻¹, 6.4 km/s, 8.0 ps, 2.3%; branch 3 at q = (1/9, 0, 0), ×6, 45 cm⁻¹, 5.3 km/s, 2.0 ps, 2.0%; branch 2 at q = (1/9, 0, 0), ×6, 23 cm⁻¹, 3.2 km/s, 5.2 ps, 1.8%; branch 2 at q = (1/9, 0, 1/5), ×6, 31 cm⁻¹, 3.4 km/s, 5.1 ps, 1.6%; branch 2 at q = (0, 1/9, 1/5), ×6, 31 cm⁻¹, 3.3 km/s, 5.1 ps, 1.6%; branch 3 at q = (0, 1/9, 1/5), ×6, 52 cm⁻¹, 5.2 km/s, 2.0 ps, 1.5%; branch 3 at q = (1/9, 0, 1/5), ×6, 55 cm⁻¹, 5.4 km/s, 1.9 ps, 1.5%. The modes nearest Γ also stand for the longer waves that the mesh misses, so their shares, and those of the lowest frequencies, depend on the mesh. The four-phonon rates are sampled at random, so the lifetime and share of a mode that is scattered mostly that way can be far off.", "It would be 13% higher without four-phonon scattering, the same with one isotope of each element, and 1% lower by relaxation times, which treat every collision as resisting the flow. Tunnelling between modes gives 41% of it, or 0.73 W/(m K), which is left out of the shares of the heat above. Our own correction for the longest sound waves, which phono3py's mesh samples poorly, gives 4% of the conductivity. In grains of 100 nm, whose walls scatter every phonon, it is 1.74 W/(m K), or 97% as much. That includes 0.73 W/(m K) of tunnelling, which was calculated again with the walls' scattering added to the modes' widths. Of the heat in those grains, tunnelling aside, half is carried below 105 cm⁻¹ and nine tenths below 513, and the lowest three branches carry 48%. With tunnelling, the conductivity within such a grain is 1.64 W/(m K) along a, 1.64 along b and 1.94 along c. Tunnelling isn't calculated again for the mean values without four-phonon scattering and with one isotope of each element, but is held at 0.73 W/(m K).", "By the fitted force constants, the lowest optical mode at Γ is 63 cm⁻¹, with 84% of its kinetic energy on O and 16% on La; and the lowest mode of the waves that double the cell, at q = (0, 1/2, 1), is 66 cm⁻¹, with 75% of its kinetic energy on La and 25% on O. A mode can be low because its atoms are heavy, so these shares needn't show which atom is held most loosely.", "At 600 K its phonons are strongly damped. Heat then also shifts their frequencies, which is left out, and can change the value by a third or more.", "A separate calculation of its harmonic spectrum, by frozen waves, found no imaginary mode at its own wavevectors."]}, "run_times": {"this_property": ["Drawing of randomly displaced supercells: 2 s on 4 vCPUs (AMD EPYC).", "r²SCAN+U single point, 71 runs (spin-polarised): from 82 s (60 atoms, 2×2×2 k-mesh) to 27 min (100 atoms, 18 k-points) on 16 vCPUs, summing to 5.5 h.", "r²SCAN+U single point, with its SCF unconverged, 3 runs (100 atoms, 2×2×2 k-mesh, spin-polarised): 16 to 21 min each on 16 vCPUs (AMD EPYC), summing to 57 min.", "r²SCAN+U single point, 3 runs (100 atoms, 2×2×2 k-mesh, spin-polarised): 50 to 96 min each on 32 vCPUs, summing to 3.4 h.", "PBEsol+U single point (20 atoms, 49 k-points, spin-polarised): 24 s on 4 vCPUs (AMD EPYC).", "PBEsol+U search for the lowest filling of the orbitals, 2 runs (20 atoms, 16 k-points, spin-polarised, light settings): 6 to 75 s each on 4 vCPUs (AMD EPYC).", "PBEsol+U single point, 3 runs (20 atoms, spin-polarised): from 7 s (25 k-points, light settings) to 11 s (49 k-points) on 4 vCPUs (AMD EPYC), summing to 25 s.", "PBEsol+U single point (20 atoms, 196 k-points, spin-polarised): 11 s on 16 vCPUs (AMD EPYC).", "PBEsol+U relaxation (20 atoms, 49 k-points, spin-polarised, 5 steps): 12 s on 16 vCPUs (AMD EPYC).", "PBEsol+U single point with band energies, 3 runs (20 atoms, 196 k-points, spin-polarised): from 13 s (bands at 23 k-points) to 16 s (bands at 48 k-points) on 16 vCPUs (AMD EPYC), summing to 42 s.", "PBEsol+U DFPT permittivity and Born charges with their ground state (20 atoms, 108 k-points, further k-points of its own for the field's response, spin-polarised): 1.7 min on 16 vCPUs (AMD EPYC).", "phono3py and FourPhonon, phonon Boltzmann transport with three-phonon scattering and randomly sampled four-phonon processes, after a fit of force constants to given forces (10 atoms, 1,215 three-phonon q-points): 3.8 min on 16 vCPUs (AMD EPYC).", "Together these used 214 vCPU-hours."]}}